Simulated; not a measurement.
{"formula": "CrVW2O8", "space_group": "Cmmm", "property": "electric field gradients and quadrupole couplings", "method": {"name": "r²SCAN+U (U = 1 eV on Cr, 1 eV on V and 3 eV on W)", "program": "dft", "known_error": "In our tests on 74 crystals, none a known magnet or with a U, 83 quadrupole couplings lay typically 10% from the measured ones, but small ones can be far off, and in four salts with nearly degenerate d orbitals Fe's Mössbauer splittings were mostly 1.6 to 3 times too large."}, "notes": ["The gradients are for atoms at rest. Vzz is the tensor's principal value of largest size. A coupling is the size of eQVzz/h, for the isotope's tabulated quadrupole moment Q (Stone, IAEA, INDC(NDS)-0833, 2021). A site's number counts its element's sites in the structure's order.", "Spin–orbit coupling is left out, which can move the gradients at and beside W. In our tests it moved some heavy elements' by next to nothing, and Bi's in Bi₂Se₃ by over half.", "We haven't compared a gradient at W with measurement, so the known error doesn't cover it.", "The gradients are those of the magnetic state, whose order, uneven filling of the orbitals or slight distortion can give a site a gradient or an asymmetry that the structure's symmetry forbids. Where it makes a site's atoms differ, the largest is given. An NQR line leaves out the hyperfine field of that order, which would split it.", "The remaining notes are on the crystal's structure and ground state.", "The gap in r²SCAN+U may be too narrow, but a U on Mo or W can also open a gap in a crystal that is really a metal.", "The magnetic orders were compared without spin–orbit coupling, which is strong on W, and can change which is lowest.", "r²SCAN+U can choose the wrong magnetic order, or give one to a crystal that really has none."], "caution": "The crystal's structure or ground state is in some doubt; see the notes after the results.", "structure": {"cell": {"a": 6.386, "b": 6.486, "c": 6.259}, "sites": [["Cr", "2a", 0, 0, 0], ["V", "2d", 0, 0, 0.5], ["W", "4l", 0, 0.5, 0.2485], ["O", "4i", 0, 0.3052, 0], ["O", "4j", 0, 0.3051, 0.5], ["O", "8o", 0.2013, 0, 0.2466]], "relaxed_in": "r²SCAN+U (U = 1 eV on Cr, 1 eV on V and 3 eV on W)", "starting_structure": "a calculated one, made by putting other elements into a structure from the Materials Project or the Crystallography Open Database and relaxing it with the learned potential PET-OMat"}, "values": {"sites": {"Cr": {"Vzz_1e21_V_per_m2": -2.6, "asymmetry": 0.75, "isotope": "53Cr", "quadrupole_coupling_size_MHz": 9.44, "highest_NQR_line_MHz": 5.14}, "V": {"Vzz_1e21_V_per_m2": -7.92, "asymmetry": 0.72, "Vzz_axis": "along c", "isotope": "51V", "quadrupole_coupling_size_MHz": 9.96, "highest_NQR_line_MHz": 2.01}, "W": {"Vzz_1e21_V_per_m2": 11.9, "asymmetry": 0.11}, "O1": {"Vzz_1e21_V_per_m2": -4.16, "asymmetry": 0.41, "isotope": "17O", "quadrupole_coupling_size_MHz": 2.57, "highest_NQR_line_MHz": 0.75}, "O2": {"Vzz_1e21_V_per_m2": -2.48, "asymmetry": 0.0, "isotope": "17O", "quadrupole_coupling_size_MHz": 1.54, "highest_NQR_line_MHz": 0.461}, "O3": {"Vzz_1e21_V_per_m2": -2.92, "asymmetry": 0.53, "isotope": "17O", "quadrupole_coupling_size_MHz": 1.81, "highest_NQR_line_MHz": 0.517}}}, "ground_state": {"method": "r²SCAN+U", "program": "dft", "energy_above_hull_meV_per_atom": 0, "magnetic_order": "ferromagnetic"}, "notes_on_the_results": {"notes": ["By Löwdin's projections, V's d orbitals hold 3.20 electrons, and dxy + dx²−y² − (dxz + dyz)/2 − dz² is −0.49, with z along the axis of Vzz. These counts move charge from anions to cations, so they compare only between sites with like neighbours, and to about 0.03 electron. A positive imbalance makes Vzz more positive, but uneven p orbitals, which aren't counted, often outweigh it.", "The remaining notes are on the crystal's structure and ground state.", "The gap depends on the magnetic order: on the k-points of the final runs in r²SCAN+U, an order with opposed spins at +9.7 meV per Cr or V or W atom has a gap about 0.3 eV wider than the given order's.", "The electrons with a U may settle in several states, and this is the lowest that a search found in this cell.", "A U works against bonds between atoms of Mo or W, and favours moments in their place: in our tests with r²SCAN, it removed the pairs of MoO₂'s measured structure, and took the real La₂Mo₂O₇ from 9 to 67 meV per atom above the hull. Here such atoms have moments and lie near enough to bond, so those moments, the structure and any gap may be false, and the crystal may seem more stable than it is."]}, "run_times": {"this_property": ["r²SCAN+U single point with electric field gradients (12 atoms, 288 k-points, spin-polarised): 37 s on 4 vCPUs (AMD EPYC).", "r²SCAN+U single point (12 atoms, 288 k-points, spin-polarised): 52 s on 4 vCPUs (AMD EPYC).", "Together these used 5.9 vCPU-minutes."]}}